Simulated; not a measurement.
{"formula": "Ba3Ga2O6", "space_group": "I4/mmm", "property": "band gap under pressure", "method": {"name": "r²SCAN, from cells of slightly less and more volume with the shape and atoms relaxed, at 0 K", "program": "dft", "known_error": "In our tests of r²SCAN on nine mostly stiff crystals without moments, the gap's dE/d ln V was on average 1.0 eV from the measured one and its dE/dP 7 meV per GPa, though a soft crystal's error per GPa can be many times that."}, "notes": ["The remaining notes are on the crystal's structure and ground state.", "The gap in r²SCAN is typically 20 to 30% too narrow, by our tests."], "structure": {"cell": {"a": 3.962, "c": 21.65}, "sites": [["Ba", "2a", 0, 0, 0], ["Ba", "4e", 0, 0, 0.182], ["Ga", "4e", 0, 0, 0.3947], ["O", "4e", 0, 0, 0.3084], ["O", "8g", 0, 0.5, 0.0873]], "relaxed_in": "r²SCAN", "starting_structure": "a calculated one from the Open Quantum Materials Database"}, "values": {"gap_slope_with_pressure_meV_per_GPa": 34.0, "gap_slope_with_log_volume_eV": -3.64, "least_direct_gap_slope_with_log_volume_eV": -3.79, "hydrostatic_bulk_modulus_GPa": 107}, "ground_state": {"method": "r²SCAN", "program": "dft", "energy_above_hull_meV_per_atom": 80, "band_gap_eV": 1.38, "magnetic_order": "none"}, "notes_on_the_results": {"notes": ["With 2% less and more volume (steps of 0.02 in ln V), and the shape and atoms relaxed, the pressure changes by +2.26 and −2.03 GPa, which is a bulk modulus of 107 GPa. Each 1% of volume changes a by 0.30% and c by 0.39%.", "The r²SCAN gap changes by +74 meV when squeezed and by −72 meV when stretched, so dE/d ln V is −3.64 eV and dE/dP is 34.0 meV per GPa.", "The least direct gap changes by +76 meV when squeezed and by −76 meV when stretched, so its dE/d ln V is −3.79 eV and its dE/dP is 35.4 meV per GPa."]}, "run_times": {"this_property": ["r²SCAN relaxation in a fixed cell, 5 runs (11 atoms, 256 k-points): from 8 s to 19 s (both of those: 5 steps) on 16 vCPUs (AMD EPYC), summing to 56 s.", "r²SCAN single point with band energies, 3 runs (11 atoms, 64 k-points): from 9 s (bands at 26 k-points) to 11 s (bands at 29 k-points) on 4 vCPUs (AMD EPYC), summing to 29 s.", "Together these used 17 vCPU-minutes."]}}